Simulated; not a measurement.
{"formula": "Mn2Rh2O7", "space_group": "Fd-3m", "property": "phonon spectrum", "method": {"name": "harmonic phonons by finite displacements in r²SCAN+U", "program": "Our DFT code for the forces and phonopy 4.13 for the interpolation, with our own scripts for the force constants and sums", "known_error": "In our tests of r²SCAN, 11 of 136 crystals with a measured structure had an imaginary mode, and in 7 crystals whose lowest mode was at 20i to 73i cm⁻¹, VASP's lay within 9 cm⁻¹ of it."}, "notes": ["The force constants are from frozen waves at 3 distinct wavevectors, on a superlattice that is at least 13 Å across.", "The electrons are smeared by 0.15 eV, which weakens any anomaly that comes from the Fermi surface.", "The zone's boundary is listed only where a wave doubles the cell.", "The forces are those of its calculated ferrimagnetic order at 0 K.", "r²SCAN can invent an imaginary mode in a magnetic metal: in our test it gave a stable ferromagnet (hcp Co) a large one, in two programs.", "The k-points can move a metal's low modes far: in our tests a denser mesh raised one by half in one metal, and made a large imaginary one real in another.", "The dispersion's lines are in the reciprocal axes of the conventional cell, and run from Γ up to the wave that doubles the primitive cell. A point with * is interpolated, which is least sure for the lowest branches, and can make a real mode imaginary.", "A negative frequency is an imaginary one.", "The remaining notes are on the crystal's structure and ground state.", "r²SCAN+U can choose the wrong magnetic order, or give one to a crystal that really has none."], "caution": "Some of these results are doubtful; see the notes after them.", "values": {"has_imaginary_modes": true, "most_imaginary_frequency_cm-1": -70, "most_imaginary_at": "X", "highest_frequency_cm-1": 772, "optical_frequencies_at_gamma_cm-1": [85, 85, 85, 125, 125, 125, 126, 126, 126, 140, 140, 166, 166, 166, 181, 181, 181, 181, 181, 181, 197, 197, 238, 238, 238, 276, 286, 295, 295, 295, 309, 309, 309, 322, 322, 364, 364, 364, 366, 366, 366, 417, 422, 431, 431, 431, 500, 500, 500, 512, 512, 624, 624, 624, 634, 634, 634, 717, 717, 717, 753, 753, 753], "frequencies_at_zone_boundary_cm-1": {"X": [-70, -70, 82, 82, 111, 111, 120, 120, 140, 140, 156, 156, 170, 170, 174, 174, 175, 175, 179, 179, 197, 197, 228, 228, 246, 246, 248, 248, 259, 259, 262, 262, 302, 302, 311, 311, 314, 314, 332, 332, 359, 359, 408, 408, 431, 431, 436, 436, 444, 444, 472, 472, 476, 476, 597, 597, 661, 661, 683, 683, 683, 683, 709, 709, 772, 772], "L": [40, 40, 80, 97, 97, 100, 100, 113, 113, 125, 133, 146, 147, 147, 156, 156, 176, 176, 190, 190, 199, 221, 225, 225, 240, 246, 250, 250, 269, 269, 273, 276, 297, 299, 311, 311, 316, 335, 338, 338, 347, 347, 410, 410, 421, 421, 421, 435, 444, 470, 470, 477, 492, 492, 609, 609, 626, 630, 674, 674, 700, 700, 717, 740, 763, 763]}, "dispersion_cm-1": {"(ζ, 0, 0)": {"ζ = 0": [0, 0, 0, 85, 85, 85, 125, 125, 125, 126, 126, 126, 140, 140, 166, 166, 166, 181, 181, 181, 181, 181, 181, 197, 197, 238, 238, 238, 277, 286, 295, 295, 295, 309, 309, 309, 322, 322, 364, 364, 364, 366, 366, 366, 417, 422, 431, 431, 431, 500, 500, 500, 512, 512, 624, 624, 624, 634, 634, 634, 717, 717, 717, 753, 753, 753], "ζ = 1/2*": [-16, -16, 57, 57, 108, 112, 117, 117, 118, 127, 136, 136, 139, 158, 158, 165, 168, 178, 178, 183, 198, 205, 221, 221, 237, 237, 240, 240, 261, 268, 275, 293, 293, 296, 308, 314, 314, 324, 354, 354, 361, 361, 374, 396, 420, 424, 432, 432, 435, 482, 490, 490, 491, 497, 607, 607, 644, 645, 651, 651, 709, 713, 713, 732, 764, 764], "ζ = 1": [-70, -70, 82, 82, 111, 111, 120, 120, 140, 140, 156, 156, 170, 170, 174, 174, 175, 175, 179, 179, 197, 197, 228, 228, 246, 246, 248, 248, 259, 259, 262, 262, 302, 302, 311, 311, 314, 314, 332, 332, 359, 359, 408, 408, 431, 431, 436, 436, 444, 444, 472, 472, 476, 476, 597, 597, 661, 661, 683, 683, 683, 683, 709, 709, 772, 772]}, "(ζ, ζ, 0)": {"ζ = 0": [0, 0, 0, 85, 85, 85, 125, 125, 125, 126, 126, 126, 140, 140, 166, 166, 166, 181, 181, 181, 181, 181, 181, 197, 197, 238, 238, 238, 277, 286, 295, 295, 295, 309, 309, 309, 322, 322, 364, 364, 364, 366, 366, 366, 417, 422, 431, 431, 431, 500, 500, 500, 512, 512, 624, 624, 624, 634, 634, 634, 717, 717, 717, 753, 753, 753], "ζ = 1/2*": [-34, 54, 68, 89, 91, 93, 113, 127, 128, 129, 132, 137, 144, 152, 170, 174, 176, 179, 182, 192, 202, 205, 216, 221, 228, 243, 255, 257, 267, 269, 275, 280, 297, 302, 306, 307, 312, 325, 340, 344, 345, 358, 403, 410, 422, 424, 426, 430, 444, 467, 476, 481, 489, 491, 603, 605, 637, 639, 667, 670, 701, 705, 713, 731, 763, 769], "ζ = 1": [-70, -70, 82, 82, 111, 111, 120, 120, 140, 140, 156, 156, 170, 170, 174, 174, 175, 175, 179, 179, 197, 197, 228, 228, 246, 246, 248, 248, 259, 259, 262, 262, 302, 302, 311, 311, 314, 314, 332, 332, 359, 359, 408, 408, 431, 431, 436, 436, 444, 444, 472, 472, 476, 476, 597, 597, 661, 661, 683, 683, 683, 683, 709, 709, 772, 772]}, "(ζ, ζ, ζ)": {"ζ = 0": [0, 0, 0, 85, 85, 85, 125, 125, 125, 126, 126, 126, 140, 140, 166, 166, 166, 181, 181, 181, 181, 181, 181, 197, 197, 238, 238, 238, 277, 286, 295, 295, 295, 309, 309, 309, 322, 322, 364, 364, 364, 366, 366, 366, 417, 422, 431, 431, 431, 500, 500, 500, 512, 512, 624, 624, 624, 634, 634, 634, 717, 717, 717, 753, 753, 753], "ζ = 1/4*": [57, 57, 63, 63, 80, 89, 115, 115, 124, 124, 127, 139, 144, 144, 146, 146, 183, 183, 183, 192, 192, 202, 211, 230, 230, 232, 232, 242, 265, 277, 277, 282, 296, 309, 310, 310, 329, 329, 342, 353, 358, 358, 386, 386, 421, 427, 427, 428, 437, 489, 489, 489, 501, 501, 614, 614, 625, 632, 655, 655, 710, 710, 717, 747, 759, 759], "ζ = 1/2": [40, 40, 80, 97, 97, 100, 100, 113, 113, 125, 133, 146, 147, 147, 156, 156, 176, 176, 190, 190, 199, 221, 225, 225, 240, 246, 250, 250, 269, 269, 273, 276, 297, 299, 311, 311, 316, 335, 338, 338, 347, 347, 410, 410, 421, 421, 421, 435, 444, 470, 470, 477, 492, 492, 609, 609, 626, 630, 674, 674, 700, 700, 717, 740, 763, 763]}}, "density_of_states": {"bin_width_cm-1": 40, "percent_of_modes": [1, 3, 6, 11, 10, 8, 9, 9, 7, 1, 9, 5, 4, 0, 1, 4, 4, 5, 1, 3], "percent_imaginary": 1.4}, "mean_frequency_cm-1": null, "zero_point_energy_meV_per_atom": null, "vibrational_entropy_J_per_K_mol_atoms": null, "isochoric_heat_capacity_J_per_K_mol_atoms": null}, "structure": {"origin_choice": 2, "cell": {"a": 9.756}, "sites": [["Mn", "16c", 0, 0, 0], ["Rh", "16d", 0.5, 0.5, 0.5], ["O", "8a", 0.125, 0.125, 0.125], ["O", "48f", 0.4092, 0.125, 0.125]], "relaxed_in": "r²SCAN+U (U = 1.7 eV on Mn)", "starting_structure": "a calculated one from the Alexandria database"}, "ground_state": {"method": "r²SCAN+U", "program": "our DFT code", "energy_above_hull_meV_per_atom": 152, "magnetic_order": "ferrimagnetic"}, "notes_on_the_results": {"notes": ["The imaginary modes weren't calculated again with more k-points, although too few can make one where the bands are steep.", "There are imaginary modes at 1 of the 3 wavevectors that were calculated. The lowest calculated mode is 70i cm⁻¹ at X. It has 66% of its kinetic energy on O and 29% on Rh. O moves furthest. So the crystal, as calculated, would distort at 0 K, unless zero-point motion prevents it. Heat can make such a structure stable, which harmonic phonons can't show.", "The sums over the modes don't count as values, since they need every mode to be real. With every imaginary mode, which is 1.4% of all, taken as a real one of the same size, the sums over the zone give a mean frequency of 338 cm⁻¹, a zero-point energy of 62.8 meV per atom, and at 298 K an entropy of 21.2 and a heat capacity of 19.5 J/(K·mol of atoms). The lowest gap in the spectrum runs from 512 to 597 cm⁻¹.", "It's calculated as a metal, without LO–TO splitting, so if the real crystal has a gap, the top of each band of modes may be too low.", "The remaining notes are on the crystal's structure and ground state.", "The crystal comes out as a metal with its U, which suits insulators: a U favours moments, and an order of charges or orbitals that would open a gap can be missed.", "The ground state leaves out spin–orbit coupling, which is strong on Rh, and can change or remove the moments, and with them the order and any gap."]}, "run_times": {"this_property": ["Our DFT code, r²SCAN+U single point (22 atoms, 6×6×6 k-mesh, spin-polarised): 24 s on 4 vCPUs (AMD EPYC).", "Our DFT code, r²SCAN+U single point, 19 runs (spin-polarised): from 50 s (22 atoms, 6×6×6 k-mesh) to 2.8 min (44 atoms, 108 k-points) on 16 vCPUs (AMD EPYC), summing to 32 min.", "phonopy, phonon spectrum and thermal properties from given force constants (22 atoms): 2 s on 4 vCPUs (AMD EPYC).", "phonopy, phonon density of states from given force constants (22 atoms): 3 s on 4 vCPUs (AMD EPYC).", "phonopy, phonon dispersion from given force constants (22 atoms): 2 s on 4 vCPUs (AMD EPYC).", "Together these used 8.6 vCPU-hours."]}}